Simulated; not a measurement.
{"formula": "CsSrInBr6", "space_group": "P312", "property": "band gap", "method": {"name": "HSE06, without phonons or spin–orbit coupling, but for the values that name the coupling", "program": "dft"}, "notes": ["HSE06's band edges were sought on its k-mesh, at points where the ground state's bands lie at or near their edges, and where its own levels pointed to a narrower gap. So a place that symmetry doesn't fix is usually taken from those bands, and is only rough.", "The change that spin–orbit coupling makes to the gap is from HSE06 made self-consistent with it.", "Coordinates of k are in the reciprocal axes of the conventional cell."], "structure": {"cell": {"a": 7.486, "c": 7.654}, "sites": [["Cs", "1a", 0, 0, 0], ["Sr", "1d", "1/3", "2/3", 0.5], ["In", "1f", "2/3", "1/3", 0.5], ["Br", "6l", 0.3862, 0.0343, 0.7088]], "relaxed_in": "r²SCAN+rVV10", "starting_structure": "a calculated one from the Alexandria database"}, "values": {"band_gap_eV": 4.09, "gap_type": "indirect", "valence_top_at": "near k = (0.37, 0.27, 0.17)", "conduction_bottom_at": "Γ", "least_direct_gap_eV": 4.15, "least_direct_gap_at": "Γ", "band_gap_with_spin_orbit_eV": 3.97, "gap_type_with_spin_orbit": "indirect, but nearly direct", "valence_top_with_spin_orbit_at": "near k = (0.33, 0.33, 0.17)", "least_direct_gap_with_spin_orbit_eV": 4.0}, "ground_state": {"method": "r²SCAN+rVV10", "program": "dft", "energy_above_hull_meV_per_atom": 74, "band_gap_eV": 3.38, "magnetic_order": "none"}, "notes_on_the_results": {"on_the_method": {"known_error": "In our tests on ten ionic halides to which it gave 4 to 6 eV, HSE06 was 1.1 to 2.6 eV narrower than the measured band gap."}}, "run_times": {"this_property": ["HSE06 single point with band energies, 2 runs (9 atoms): 24 s (3×3×3 k-mesh, bands at 5 k-points) and 29 s (12 k-points, bands at 4 k-points) on 16 vCPUs (Intel Xeon).", "r²SCAN+SOC single point with band energies (9 atoms, 3×3×3 k-mesh, with a search for the band edges over many further k-points): 13 s on 16 vCPUs (Intel Xeon).", "HSE06+SOC single point with band energies (9 atoms, 12 k-points, bands at 2 k-points): 1.9 min on 16 vCPUs (Intel Xeon).", "r²SCAN single point, 2 runs (9 atoms): 7 s (3×3×3 k-mesh) and 18 s (5×5×5 k-mesh) on 4 vCPUs (Intel Xeon).", "r²SCAN single point with band energies, 3 runs (9 atoms, 3×3×3 k-mesh): from 16 s (bands at 12 k-points) to 28 s (bands at 39 k-points) on 4 vCPUs (Intel Xeon), summing to 64 s.", "Together these used 53 vCPU-minutes."]}}